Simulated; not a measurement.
{"formula": "NaGaH3BP2O10", "space_group": "C2/c", "property": "surface energy and band edges", "of": {"face": "(1 0 -1)", "termination": "half a plane of O, with P at 1.48 Å, HO at 1.63 Å, O at 2.10 Å, half a plane of O at 2.24 Å and O at 2.43 Å beneath it as cut"}, "method": {"name": "r²SCAN on a slab, with HSE06 for the band edges that are marked so", "program": "dft", "known_error": "In our tests on ten faces, ionisation energies were on average 0.4 eV off in HSE06 and 0.8 in r²SCAN, and up to 1.1 and 1.7 too low (MgO), and seven faces' affinities 0.3 and 0.4 eV off on average, and up to 0.9 and 1.2; the surface energy is untested."}, "notes": ["The band edges are the crystal's own, and leave out the face's states in the gap.", "The cut isn't flat, but goes round some atoms.", "The cut breaks 9.6 Na–O (2.51 to 2.62 Å) and 4.8 Ga–O (1.97 Å) bonds per nm², besides 4.8 H···O (1.98 Å) hydrogen bonds, for the two new faces together.", "The slab is bare and stoichiometric. A learned potential (PET-OMat) chose its cut and starting positions, from which r²SCAN relaxed it, with its middle held. A reconstruction may have been missed.", "The remaining notes are on the crystal's structure and ground state.", "The gap in r²SCAN is typically 20 to 30% too narrow, by our tests."], "caution": "Some of these results are doubtful; see the notes after them.", "values": {"surface_energy_J_per_m2": 0.7, "ionisation_energy_eV": 10.36, "electron_affinity_eV": 4.29, "ionisation_energy_hse06_eV": 11.27, "electron_affinity_hse06_eV": 3.97, "gap_at_face_eV": 4.45, "filled_surface_states_above_valence_top_eV": 1.62, "tensile_surface_stress_averaged_over_directions_N_per_m": 0.2, "outer_atoms_move_out_from_slab_middle_A": {"O": 0.08}}, "structure": {"cell": {"a": 10.395, "b": 8.114, "c": 9.074, "beta": 116.5}, "sites": [["Na", "4e", 0, 0.1351, 0.25], ["Ga", "4c", 0.25, 0.25, 0], ["H", "4d", 0.25, 0.25, 0.5], ["H", "8f", -0.0099, 0.3181, 0.9272], ["B", "4e", 0, 0.5298, 0.25], ["P", "8f", 0.2224, 0.0666, 0.6778], ["O", "8f", 0.0621, 0.3703, 0.9013], ["O", "8f", 0.1108, 0.4205, 0.2484], ["O", "8f", 0.1619, 0.1995, 0.5413], ["O", "8f", 0.1719, 0.1064, 0.11], ["O", "8f", 0.1743, 0.0983, 0.8105]], "relaxed_in": "r²SCAN", "starting_structure": "a measured one from the Crystallography Open Database", "slab": {"atoms": 180, "thickness_A": 20.5, "surface_cell": {"a": 8.11, "b": 10.31, "gamma": 90.0}}}, "ground_state": {"method": "r²SCAN", "program": "dft", "energy_above_hull_meV_per_atom": 0, "magnetic_order": "none"}, "notes_on_the_results": {"notes": ["The gap is wider than any in our tests, so the band edges may be off by more than in those.", "The remaining notes are on the crystal's structure and ground state.", "Learned potentials relaxed some other structures of this formula and put them higher, and DFT didn't calculate them, so one may still be lower."]}, "run_times": {"this_property": ["The learned potential PET-OMat, first guess at the structure, which DFT may not use (36 atoms): 10 s on 4 vCPUs (Intel Xeon).", "The learned potential PET-OMat, screening and relaxations of candidate slabs, 7 runs: from 12 s (at most 128 atoms) to 20 min (at most 128 atoms, 11 faces) on 16 vCPUs (AMD EPYC), summing to 52 min.", "r²SCAN relaxation in a fixed cell, 4 runs (4 k-points, cell with vacuum): from 46 s (108 atoms, 8 steps) to 3.4 min (216 atoms, 14 steps) on 16 vCPUs, summing to 7.4 min.", "r²SCAN single point, 19 runs: from 7 s (36 atoms, 48 k-points) to 5.5 min (108 atoms, 54 k-points, cell with vacuum) on 16 vCPUs (AMD EPYC), summing to 27 min.", "r²SCAN single point, 2 runs (36 atoms, 36 k-points): 15 to 16 s each on 4 vCPUs (AMD EPYC).", "r²SCAN single point with band energies, 2 runs (bands at 14 k-points, cell with vacuum): 2.4 min (180 atoms, 6 k-points) and 3.1 min (216 atoms, 4 k-points) on 16 vCPUs (AMD EPYC).", "r²SCAN single point with band energies, 2 runs (36 atoms, bands at 1 k-point): 9 s (16 k-points) and 11 s (30 k-points) on 4 vCPUs (AMD EPYC).", "HSE06 single point with band energies (36 atoms, 16 k-points, bands at 1 k-point): 17 s on 16 vCPUs (AMD EPYC).", "HSE06 single point (108 atoms, 4 k-points, cell with vacuum): 1.9 min on 16 vCPUs (AMD EPYC).", "Together these used 25 vCPU-hours.", "These runs were for 6 cuts of its faces together."]}}